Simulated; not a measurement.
{"formula": "NbMoCo6", "space_group": "P-6m2", "property": "magnetic ground state among collinear orders", "method": {"name": "r²SCAN", "program": "dft", "known_error": "On metals of V to Ni other than oxides and halides in our tests, it told rightly whether a magnet has a net moment or is an antiferromagnet in 82 of 96, made strong magnets' net moments 14% too large on average, and gave moments to 13 of 22 that have no magnetic order. Its competing phases and elements may have used any of our builds. Put on one zero, their energies agreed within 0.13 meV per atom in nine of ten, but about one magnetic run in fifty ended in another state."}, "notes": ["The moments are spins alone, and a site's is that within a sphere whose radius is about 0.4 of its atom's shortest bond.", "A label such as Co1 counts that element's sites, in the structure's order.", "Moments that are too large can reverse the polarisation's sign, as they do in iron.", "r²SCAN puts the magnetic metals Cr, Fe and Co too low in energy beside many of their compounds, so one that has been made can seem unstable, most of all where that element is among its competing phases.", "In our tests r²SCAN made most magnetic metals' net moments too large, a few by over half. A weak moment can be several times too large, and even a large one may not be real."], "caution": "Some of these results are doubtful; see the notes after them.", "structure": {"cell": {"a": 5.095, "c": 4.101}, "sites": [["Nb", "1a", 0, 0, 0], ["Mo", "1d", "1/3", "2/3", 0.5], ["Co", "3j", 0.5044, 0.4956, 0], ["Co", "3k", 0.8254, 0.1746, 0.5]], "relaxed_in": "r²SCAN", "starting_structure": "a guess, made by putting other elements into a known structure and scaling its cell"}, "values": {"magnetic_order": "ferromagnetic", "kind_of_order_is_decided_in_this_method": false, "net_moment_μB_per_formula_unit": 2.9, "magnetisation_T": 0.37, "site_moments_μB": {"Nb": -0.29, "Mo": -0.36, "Co1": 0.65, "Co2": 0.76}, "spin_polarisation_at_fermi_level_percent": -47, "list_of_orders": [{"order": "parallel spins", "energy_meV_per_magnetic_atom": 0}, {"order": "spins opposed in none of the Co2–Co2 pairs at 2.43 Å and half of the Co1–Co2 pairs at 2.49 Å (0.1 μB on Nb and 0.1 μB on Mo)", "energy_meV_per_magnetic_atom": 23}, {"order": "spins opposed in 2/3 of the Co2–Co2 pairs at 2.43 Å and 2/3 of the Co1–Co2 pairs at 2.49 Å (no moment on Nb, no moment on Mo and 1.0 μB on Co)", "energy_meV_per_magnetic_atom": 31}]}, "ground_state": {"method": "r²SCAN", "program": "dft", "energy_above_hull_meV_per_atom": 87}, "notes_on_the_results": {"notes": ["By their coarse meshes of k-points, the list's energies can be several meV off.", "The polarisation is averaged over about 0.1 eV, and is negative since it favours the minority spin.", "The magnetic order is undecided, since the lowest states are too close to rank with confidence. One of them has a net moment of 2.2 μB per formula unit, and the values are for another. The opposed moments on Nb and Mo are too small to count in the order's name, and over 0.5 μB they would make it ferrimagnetic.", "This is the lowest state found from 45 collinear starts. The list's distances and energies, per Co, are from rougher runs with fewer k-points, on the structure relaxed from parallel spins. With the two compared states relaxed and with the full k-points, the best other state (spins opposed in 2/3 of the Co2–Co2 pairs at 2.43 Å, 1/3 of Co1–Co2 at 2.49 Å and 2/3 of Co1–Mo at 2.55 Å) lies 1.3 meV per Co higher. The list leaves out the state without moments, which lies at +49."]}}